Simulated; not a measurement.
{"material": "amorphous Ta₅₅Hf₄₅ oxide", "family": "amorphous high-κ oxides", "design": {"base": "Hf", "second": "Ta", "second_percent": 55, "third": null, "third_percent": 0, "fourth": null, "fourth_percent": 0, "nitrogen": 0}, "nominal_atomic_percent": {"Hf": 13.74, "O": 69.47, "Ta": 16.79}, "method": "The learned potential PET-MAD-S 1.6 cooled 6 melts of about 99 atoms (starting temperature 4400 to 4500 K) at 97 to 99 K/ps, with its pressure corrected to DFT's, to 45% of their starting temperature, and then to 300 K in a few ps. r²SCAN+rVV10 then relaxed each glass's atoms and volume at 0 K. Springs kept the hot anions from pairing. So fast a quench leaves more disorder than a real glass has, and the composition may really crystallise or unmix. VASP then calculated the cells in r²SCAN+rVV10 at one k-point, without spin. A cell counts as relaxed if no force is over 0.15 eV/Å. A learned potential proposes how the ions follow a strain or a field, and directions in which it slides are pinned. That can leave one cell's modulus a fifth too high. The moduli are Voigt's averages, an upper bound. Neighbours are counted within 1.32 times the cation's usual distance to its three nearest anions, and their means are over the cations. The mean bond length averages each kind of bond's median. The formation energy is from the elements' crystals and molecules, whose runs had their own cutoff and k-meshes, with no correction. The electrons' responses are plain r²SCAN's. The spectrum is of independent electrons on a finer mesh, with the empty bands raised by HSE06's shift. Tauc's line is fitted where α is 30,000 to 200,000 per cm, and no gap is given where it ends well below the cells' lowest transitions. The index is at 633 nm, from ε∞ in a finite field, with that spectrum's dispersion.", "check_against_measurements": {"summary": "Against measurements on dense films and bulk glasses of oxides and oxynitrides, this method's mean error, and its root-mean-square error in a change, were: density 1% low and 5% (45 cases); Young's modulus 18% low and 21% (29 cases); index 1% high and 3% (34 cases); dielectric constant κ 3% low and 37% (76 cases); Tauc gap 13% low and 23% (31 cases, and 1 with no value). Over amorphous materials of all sorts, they were 1% high and 2% for 50 bond lengths, and 1% high and 13% for 53 coordination numbers. No formation energy or thermal conductivity was compared.", "properties": {"density": {"bar": "met", "least_change_taken_as_resolved": "12%"}, "Young's modulus": {"bar": "missed, with an error in a change of 21% (23% among films), against a bar of 11% and 64% for predicting no change", "least_change_taken_as_resolved": "26%"}, "refractive index": {"bar": "missed, with an error in a change of 4.1% among films, against a bar of 3.5% and 19% for predicting no change", "least_change_taken_as_resolved": "7%"}, "dielectric constant κ": {"bar": "missed, with an error in a change of 37% (45% among films), against a bar of 15% and 90% for predicting no change", "least_change_taken_as_resolved": "57%"}, "Tauc gap": {"bar": "missed, with an error in a change of 23%, against a bar of 9% and 39% for predicting no change", "least_change_taken_as_resolved": "26%"}, "mean bond length": {"bar": "missed, with an error in a change of 2.7% among films, against a bar of 2% and 22% for predicting no change", "least_change_taken_as_resolved": "4%"}, "mean coordination number": {"bar": "missed, with an error in a change of 13% (15% among films), against a bar of 10% and 69% for predicting no change", "least_change_taken_as_resolved": "17%"}}}, "density_g_per_cm3": {"mean": 8.317, "standard_error": 0.105, "cells": 6}, "youngs_modulus_gpa": {"mean": 112.624, "standard_error": 6.248, "cells": 6}, "refractive_index": {"mean": 2.087, "standard_error": 0.018, "cells": 4}, "static_dielectric_constant": {"mean": 18.564, "standard_error": 0.977, "cells": 4}, "tauc_gap_ev": {"mean": 4.853, "standard_error": 0.046, "cells": 4}, "mean_coordination": {"mean": 5.956, "standard_error": 0.069, "cells": 6}, "mean_bond_length_angstrom": {"mean": 2.026, "standard_error": 0.005, "cells": 6}, "formation_energy_ev_per_atom": {"mean": -3.315, "standard_error": 0.009, "cells": 6}, "reuss_lower_bound_on_youngs_modulus_gpa": 91.16, "neighbours": {"Hf": {"O": {"number": 6.341, "median_distance_angstrom": 2.099}}, "O": {"Hf": {"number": 1.256, "median_distance_angstrom": 2.099}, "Ta": {"number": 1.362, "median_distance_angstrom": 1.959}}, "Ta": {"O": {"number": 5.64, "median_distance_angstrom": 1.959}}}, "spectrum": {"note": "Near and below the gap it includes the defect states that so fast a quench leaves.", "photon_energy_ev": [3.9, 4.4, 4.9, 5.4, 5.9, 6.4, 6.9, 7.4, 7.9], "epsilon_2": [0.0, 0.0, 0.062, 0.562, 1.902, 3.732, 4.819, 5.087, 5.083]}, "notes_on_the_results": {"remarks": ["HSE06's highest filled and lowest empty levels at Γ, which may be a defect's, lie 4.67, 4.51, 4.81, 4.78 eV apart in the cells. It puts the six levels on each side of the gap 1.07 eV further apart, on average, than r²SCAN does.", "Tauc's line is fitted to the cells' mean r²SCAN spectrum of independent electrons, raised by that much, where α is 30,000 to 200,000 cm⁻¹. α first reaches 10,000 cm⁻¹ at 5.00 eV and 100,000 cm⁻¹ at 5.60 eV.", "The cells' own indices are 2.137, 2.057, 2.067, 2.089, and those cells' mean density is 8.284 g/cm³."]}, "run_times": ["melt and quench on the learned potential PET-MAD-S 1.6, 6 runs (98 to 102 atoms): 3,656 to 4,637 s each on 4 vCPUs (Intel Xeon).", "r²SCAN+rVV10 relaxation in VASP, 6 runs (98 to 102 atoms): 381 to 3,052 s each on 16 vCPUs (AMD EPYC, Intel Xeon).", "r²SCAN response to a field in VASP, 4 runs (98 to 102 atoms): 1,253 to 2,484 s each on 16 vCPUs (AMD EPYC, Intel Xeon).", "r²SCAN+rVV10 force constants in VASP, 4 runs (98 to 102 atoms): 542 to 942 s each on 16 vCPUs (AMD EPYC, Intel Xeon).", "r²SCAN+rVV10 elastic constants in VASP, 6 runs (98 to 102 atoms): 823 to 1,348 s each on 16 vCPUs (AMD EPYC, Intel Xeon).", "HSE06 levels in VASP, 4 runs (98 to 102 atoms): 168 to 275 s each on 16 vCPUs (AMD EPYC, Intel Xeon).", "r²SCAN optical spectrum in VASP, 4 runs (98 to 102 atoms): 431 to 708 s each on 16 vCPUs (AMD EPYC, Intel Xeon)."]}